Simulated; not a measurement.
{"formula": "BaAl2TeO6", "space_group": "C2/c", "property": "relaxed structure and formation energy", "method": {"name": "r²SCAN", "program": "dft", "known_error": "On oxides and halides in our tests, it missed measured formation enthalpies by 0.07 eV per atom and volumes by 1% on average. Its competing phases and elements may have used any of our builds. Put on one zero, their energies agreed within 0.13 meV per atom in nine of ten, but about one magnetic run in fifty ended in another state."}, "notes": ["A learned potential took the relaxation's first steps, and DFT finished it. No distortion of lower symmetry was looked for, except any that an order of spins or orbitals brings, so the crystal may be unstable against one.", "The values with spin–orbit coupling rest on a further run, with no atom moved. All the others leave it out.", "The hull is built from a list of measured and predicted phases of these elements, in the same method. Most of those were relaxed by a learned potential and then loosely by DFT, which in a few left the potential's cell as it was.", "A label such as O1 counts that element's sites, in the structure's order.", "The formation energy is relative to bcc Ba, fcc Al, trigonal Te and O₂ molecules.", "Our list of phases has no other structure of this formula, so none was compared.", "The gap in r²SCAN is typically 20 to 30% too narrow, by our tests."], "values": {"formation_energy_eV_per_atom": -2.611, "energy_above_hull_meV_per_atom": 96, "cohesive_energy_eV_per_atom": 5.46, "band_gap_eV": 3.75, "gap_is_direct": false, "least_direct_gap_eV": 3.77, "density_g_per_cm3": 4.61, "volume_Å3_per_atom": 14.93, "magnetic_order": "none", "formation_energy_with_spin_orbit_eV_per_atom": -2.605, "band_gap_with_spin_orbit_eV": 3.72, "least_direct_gap_with_spin_orbit_eV": 3.74, "dimensions_of_bonding": 3, "is_polar": false, "nearest_neighbours_Å": {"Al–O": 1.74, "Te–O": 1.9, "Ba–O": 2.6}, "neighbours": {"Ba": "8 O at 2.60 to 2.94 Å", "Al": "4 O at 1.74 to 1.81 Å [AlO₄ tetrahedron, angles 98 to 115°]", "Te": "4 O (2 at 1.90 and 2 at 2.06 Å)", "O1": "1 Al at 1.74 Å, 1 Te at 2.06 Å (Al–O–Te 121°) and 1 Ba at 2.60 Å", "O2": "1 Al at 1.81 Å, 1 Te at 1.90 Å (Al–O–Te 146°) and 1 Ba at 2.64 Å", "O3": "2 Al at 1.78 and 1.79 Å (153° apart) and 2 Ba at 2.77 and 2.94 Å"}, "shortest_distances_of_other_pairs_Å": {"Ba–Al": 3.35, "Al–Al": 3.47}, "lowest_mixture_of_other_formulas": [{"formula": "Ba7Al64O103", "space_group": "P-62m", "share_of_atoms": 0.544, "formation_energy_eV_per_atom": -3.324, "structure_is_from": "the Materials Project"}, {"formula": "Ba3Te4O11", "space_group": "P-1", "share_of_atoms": 0.394, "formation_energy_eV_per_atom": -1.95, "structure_is_from": "the Materials Project"}, {"formula": "BaTeO3", "space_group": "P2_1/m", "share_of_atoms": 0.062, "formation_energy_eV_per_atom": -2.097, "structure_is_from": "the Materials Project"}], "energy_above_that_mixture_meV_per_atom": 96}, "structure": {"cell": {"a": 10.567, "b": 10.021, "c": 5.891, "beta": 106.76}, "sites": [["Ba", "4e", 0, 0.1487, 0.25], ["Al", "8f", 0.2286, 0.0913, 0.809], ["Te", "4e", 0, 0.6423, 0.25], ["O", "8f", 0.1098, 0.3489, 0.1002], ["O", "8f", 0.1168, 0.2276, 0.6886], ["O", "8f", 0.1898, 0.0115, 0.0504]], "relaxed_in": "r²SCAN", "before_relaxation": {"source": "a calculated one from the Alexandria database", "space_group": "C2/c", "cell": {"a": 10.708, "b": 10.049, "c": 5.967, "beta": 107.17}, "sites": [["Ba", "4e", 0, 0.1562, 0.25], ["Al", "8f", 0.2241, 0.0896, 0.8092], ["Te", "4e", 0, 0.6369, 0.25], ["O", "8f", 0.1113, 0.3591, 0.103], ["O", "8f", 0.118, 0.2317, 0.691], ["O", "8f", 0.1823, 0.0117, 0.0479]]}}, "notes_on_the_results": {"notes": ["Through its 8 O, Ba shares edges with 2 Ba, 4 Al and 2 Te, and corners with 4 Al. Through its 4 O, Al shares edges with 2 Ba, and corners with 2 Ba, 2 Al (Al–O–Al 153°) and 2 Te. Through its 4 O, Te shares edges with 2 Ba, and corners with 4 Al.", "No moments survive from a start with parallel spins.", "The band gap is indirect, from the zone-boundary point k = (0.5, 0.5, 0) to a point near k = (0.67, 0, 0). The least direct gap lies at a point near k = (0.75, 0.17, 0). Here k is in the reciprocal axes of the conventional cell."]}, "run_times": {"relaxation_and_ground_state": ["The learned potential PET-MAD, first guess at the structure, which DFT may not use (20 atoms): 18 s on 4 vCPUs (AMD EPYC).", "r²SCAN single point, 2 runs (20 atoms): 9 s (24 k-points) and 21 s (36 k-points, spin-polarised) on 4 vCPUs (AMD EPYC).", "r²SCAN single point (20 atoms, 144 k-points): 12 s on 16 vCPUs (AMD EPYC).", "r²SCAN relaxation (20 atoms, 36 k-points, 7 steps): 12 s on 16 vCPUs (AMD EPYC).", "r²SCAN single point with band energies, 2 runs (20 atoms, 36 k-points): 10 s (bands at 44 k-points) and 13 s (bands at 81 k-points) on 16 vCPUs (AMD EPYC).", "r²SCAN+SOC single point with band energies (20 atoms, 24 k-points, bands at 13 k-points): 13 s on 16 vCPUs (AMD EPYC).", "Together these used 19 vCPU-minutes."]}}